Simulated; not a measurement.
{"material": "amorphous SiO₂/largely crystalline HfO₂ with an oxide layer of 75% Tc and 25% Ge", "family": "dipole layers between amorphous silica and largely crystalline hafnia", "design": {"dopant": "Ge", "codopant": "Tc", "share": 75}, "added_cations_1e14_per_cm2": {"Ge": 1.81, "Tc": 5.44}, "method": "Learned potentials made this structure. NEP89 quenched the two films, and PET-MAD relaxed them, and then, with every mass set to 25 u, melted the middle of the stack at 5000 K, held it at 3200 K for 4.5 ps, cooled it to 1400 K in 9 ps and then to 100 K, and relaxed it. r²SCAN at 500 eV (PAW, Γ point, dipole correction) then relaxed it for up to 12 steps, towards 0.12 eV/Å. Atoms tagged 0 stayed where the potentials put them, and those tagged 2 moved as one body. The undoped stacks' and crystalline oxides' values were calculated beforehand in the DFT code, with the same PAW files. A threshold shift is the vacuum step of a blank, which is the same stack with a layer of HfO₂, less this stack's. In trials with Tc alone, no chain of bonds joined the silica to the hafnia in 8 of 11 cells. The shift of such a cell is that of two separate faces with the oxide between them, and not of a bonded gate stack.", "check_against_measurements": "This method missed its check: for six elements, differences between mean shifts were 0.32 V off, where 0.25 was allowed and predicting no change gives 0.44. That supports a large change's direction, and not its size. The other quantities are unchecked. No measured shift was compared for Ge. No measured shift was compared for Tc.", "limits": "There is no silicon channel, gate metal or fixed charge, and the layer was put at the interface by hand. The potentials have no explicit long-range electrostatics. PET-MAD's energies favour large dipoles more than r²SCAN's do, so it probably exaggerates differences between layers. The slab's free faces can set its gap. The melt's height is fixed by an assumed volume for each oxide, which the added thickness mostly repeats.", "note": "This is one small glass. Its step scatters from glass to glass by 0.6 to 1.2 V, depending on the layer, so only the mean of many is a prediction. A state's shares are as the DFT code divides it among the atoms, and another division would give other shares.", "zero_of_the_shifts": "The blank only adds HfO₂ to HfO₂, which should shift nothing, yet its vacuum step lies 0.26 ± 0.05 V from that of the stack with no layer, for an unknown cause. So the zero of these shifts is unsure by about that much, and those from the blank were mostly more negative than the measured ones.", "r2SCAN": {"vacuum_step_hafnia_less_silica_eV": -0.486, "slab_gap_eV": 0.848, "highest_filled_state_shares": {"O": 0.95, "Si": 0.0, "Hf": 0.05, "Tc": 0.0, "Ge": 0.0}, "lowest_empty_state_shares": {"O": 0.48, "Si": 0.02, "Hf": 0.0, "Tc": 0.5, "Ge": 0.0}, "threshold_shift_V": -1.058, "largest_force_left_eV_per_angstrom": 0.083, "dopants": {"Ge": {"effective_coordination_number": 3.99, "oxygen_bond_angstrom": 1.753, "share_of_its_oxygens_on_Si": 0.43, "share_of_its_oxygens_on_Hf": 0.29}, "Tc": {"effective_coordination_number": 4.04, "oxygen_bond_angstrom": 1.738, "share_of_its_oxygens_on_Si": 0.12, "share_of_its_oxygens_on_Hf": 0.35}}, "Si_O_Si_bridges": 45, "oxygens_on_one_Si": 6, "O_O_bonds": 0}, "structure_from_the_learned_potentials": {"cell_angstrom": [10.5, 10.5, 32.0], "elements": "O Si Si Si O O O Si O O O O O O O Si O O Si Si O O Si O O Si O O Si O Si O Si O Si O O O Si O O O O O Si Si O O O Si O O O O Si O O Si O O O O O Si O Si O Si Si Si O O O O O Hf O Hf O O Hf Hf Hf Hf Hf O O O Hf O O O O Hf O Hf O O O O O O O O O O O O O Hf O Hf Hf O Hf Hf O O O O Hf Hf O O O Hf O O Hf O Hf Hf Hf O O O Hf O O O O Hf O O O O O O O O O O O O O Tc O O O Tc Ge O O O O Tc O Ge Tc O O O O Tc Tc O O", "tags": "111010100110101011000100100011101000011111101111011010101000010100111010111121111111212121222221221212221222122122211111211122211122221122122121111111111111111111111111111111111", "positions_angstrom": [[0.258, 7.347, 13.799], [6.399, 9.498, 10.584], [1.688, 6.571, 13.683], [6.634, 8.382, 7.639], [5.444, 1.192, 12.774], [3.826, 2.789, 8.954], [7.662, 10.304, 11.207], [9.465, 2.589, 8.406], [0.504, 2.255, 7.943], [8.334, 7.001, 12.776], [10.239, 7.985, 11.253], [0.215, 10.23, 7.9], [6.239, 8.134, 11.471], [9.564, 5.928, 6.219], [5.029, 10.374, 10.61], [0.152, 10.073, 6.265], [0.392, 3.158, 11.871], [6.687, 2.974, 11.14], [8.408, 1.641, 5.97], [4.251, 2.934, 7.414], [5.741, 6.997, 7.641], [3.239, 10.267, 12.573], [5.97, 5.375, 7.562], [7.142, 5.053, 6.498], [6.61, 5.499, 11.621], [5.689, 0.572, 6.232], [8.088, 7.968, 7.095], [10.138, 7.206, 8.53], [0.06, 1.839, 10.995], [1.57, 5.424, 12.557], [6.106, 4.405, 10.567], [8.391, 1.663, 7.605], [3.432, 3.332, 10.385], [6.766, 9.087, 9.081], [2.854, 0.858, 6.277], [1.548, 0.157, 5.605], [4.211, 0.313, 5.562], [1.234, 1.106, 10.113], [9.779, 6.917, 10.077], [6.198, 3.457, 13.694], [4.518, 4.419, 10.832], [9.045, 9.392, 13.313], [2.057, 4.145, 10.269], [4.683, 4.481, 7.115], [9.644, 7.962, 12.805], [7.308, 6.917, 11.529], [2.765, 5.101, 17.478], [9.368, 2.291, 9.98], [3.076, 2.492, 6.352], [6.612, 2.289, 12.627], [10.347, 5.468, 10.542], [6.43, 4.784, 8.997], [8.162, 6.916, 10.142], [9.149, 4.119, 8.01], [3.398, 5.628, 16.055], [2.651, 0.53, 7.888], [2.143, 5.861, 15.061], [9.586, 7.378, 6.996], [9.504, 0.503, 5.571], [8.792, 3.213, 5.571], [6.974, 1.133, 5.381], [3.454, 2.041, 11.354], [6.045, 9.573, 6.726], [4.265, 0.712, 11.786], [5.433, 1.809, 7.268], [8.686, 4.574, 6.516], [10.095, 0.664, 11.948], [8.647, 0.201, 12.439], [0.939, 4.594, 11.34], [1.196, 0.878, 8.522], [7.951, 1.513, 13.112], [10.424, 8.464, 6.099], [8.392, 2.716, 22.989], [3.004, 0.24, 20.996], [1.472, 5.059, 22.801], [1.408, 6.544, 21.354], [10.098, 1.268, 24.804], [3.215, 4.097, 22.473], [2.913, 7.948, 21.133], [3.112, 5.483, 20.958], [4.652, 1.471, 21.089], [10.148, 3.952, 22.512], [10.086, 9.28, 22.528], [6.615, 9.16, 22.271], [6.598, 5.047, 26.192], [5.312, 3.717, 17.582], [4.85, 8.999, 26.557], [6.837, 6.032, 17.842], [4.85, 7.631, 25.086], [1.74, 9.711, 14.81], [3.094, 3.796, 24.606], [6.598, 6.514, 24.798], [10.102, 3.796, 24.609], [10.098, 5.045, 26.195], [3.096, 1.267, 24.801], [8.415, 1.288, 21.318], [4.846, 3.75, 26.557], [1.351, 8.995, 26.558], [3.029, 2.725, 20.996], [10.097, 6.515, 24.802], [4.877, 7.913, 22.897], [1.35, 3.749, 26.569], [1.348, 0.938, 26.619], [8.348, 0.942, 26.618], [2.113, 7.843, 16.895], [8.345, 6.193, 26.616], [6.605, 3.794, 24.609], [4.849, 0.94, 26.611], [6.612, 2.359, 21.135], [4.849, 2.381, 25.085], [6.606, 9.044, 24.603], [5.882, 9.782, 18.955], [1.348, 7.63, 25.084], [1.347, 6.192, 26.616], [8.349, 7.632, 25.084], [1.31, 1.331, 21.374], [4.022, 7.061, 18.989], [1.224, 7.889, 22.952], [5.137, 1.032, 19.224], [1.363, 10.415, 22.833], [10.098, 10.292, 26.189], [3.191, 9.372, 22.495], [1.28, 2.594, 22.963], [4.787, 2.672, 22.95], [3.1, 6.516, 24.802], [6.601, 10.296, 26.188], [10.1, 9.045, 24.602], [7.326, 10.233, 20.427], [6.519, 3.847, 22.508], [8.368, 7.932, 22.924], [1.348, 2.383, 25.093], [8.35, 2.385, 25.091], [3.098, 10.292, 26.188], [8.354, 3.75, 26.568], [7.849, 3.637, 18.811], [8.798, 6.077, 19.514], [3.097, 5.044, 26.193], [6.602, 1.266, 24.798], [1.847, 9.407, 19.114], [4.85, 6.192, 26.619], [8.352, 8.999, 26.559], [4.697, 6.781, 21.044], [3.098, 9.044, 24.601], [5.007, 5.215, 22.549], [4.24, 4.368, 15.37], [5.269, 8.77, 20.516], [1.536, 2.871, 18.467], [9.883, 7.978, 20.869], [8.283, 10.457, 22.786], [4.064, 9.289, 17.773], [5.747, 4.954, 20.142], [0.35, 0.231, 17.108], [2.849, 7.629, 13.278], [0.039, 1.539, 14.727], [7.299, 4.044, 16.004], [8.61, 6.658, 21.061], [4.517, 6.797, 16.138], [6.906, 7.232, 21.065], [0.715, 4.697, 20.138], [2.541, 7.997, 18.525], [4.948, 8.502, 16.46], [6.483, 8.916, 17.171], [10.031, 5.957, 22.049], [5.047, 10.5, 22.51], [10.45, 4.785, 17.496], [1.267, 4.53, 18.481], [10.162, 0.146, 20.98], [3.18, 9.204, 13.932], [5.825, 3.421, 15.512], [2.431, 1.711, 16.065], [10.05, 2.596, 21.023], [1.379, 6.748, 19.18], [4.625, 9.278, 14.894], [6.466, 4.576, 18.582], [1.129, 0.705, 15.698], [8.004, 5.06, 21.915], [5.69, 1.789, 15.798]]}, "structure_after_r2SCAN": {"cell_angstrom": [10.5, 10.5, 32.0], "elements": "O Si Si Si O O O Si O O O O O O O Si O O Si Si O O Si O O Si O O Si O Si O Si O Si O O O Si O O O O O Si Si O O O Si O O O O Si O O Si O O O O O Si O Si O Si Si Si O O O O O Hf O Hf O O Hf Hf Hf Hf Hf O O O Hf O O O O Hf O Hf O O O O O O O O O O O O O Hf O Hf Hf O Hf Hf O O O O Hf Hf O O O Hf O O Hf O Hf Hf Hf O O O Hf O O O O Hf O O O O O O O O O O O O O Tc O O O Tc Ge O O O O Tc O Ge Tc O O O O Tc Tc O O", "tags": "111010100110101011000100100011101000011111101111011010101000010100111010111121111111212121222221221212221222122122211111211122211122221122122121111111111111111111111111111111111", "positions_angstrom": [[0.2, 7.376, 13.796], [6.373, 9.506, 10.577], [1.63, 6.607, 13.701], [6.634, 8.382, 7.639], [5.412, 1.197, 12.782], [3.826, 2.789, 8.954], [7.622, 10.319, 11.216], [9.465, 2.589, 8.406], [0.504, 2.255, 7.943], [8.293, 7.036, 12.766], [10.195, 8.016, 11.248], [0.215, 10.23, 7.9], [6.201, 8.139, 11.452], [9.564, 5.928, 6.219], [5.005, 10.386, 10.604], [0.152, 10.073, 6.265], [0.396, 3.176, 11.865], [6.654, 2.985, 11.164], [8.408, 1.641, 5.97], [4.251, 2.934, 7.414], [5.741, 6.997, 7.641], [3.219, 10.274, 12.572], [5.97, 5.375, 7.562], [7.142, 5.053, 6.498], [6.597, 5.505, 11.62], [5.689, 0.572, 6.232], [8.088, 7.968, 7.095], [10.138, 7.206, 8.53], [0.049, 1.857, 10.996], [1.552, 5.471, 12.553], [6.093, 4.415, 10.566], [8.391, 1.663, 7.605], [3.422, 3.346, 10.379], [6.766, 9.087, 9.081], [2.854, 0.858, 6.277], [1.548, 0.157, 5.605], [4.211, 0.313, 5.562], [1.218, 1.11, 10.114], [9.76, 6.931, 10.078], [6.109, 3.468, 13.729], [4.506, 4.437, 10.818], [9.008, 9.428, 13.318], [2.052, 4.168, 10.274], [4.683, 4.481, 7.115], [9.599, 7.999, 12.801], [7.279, 6.931, 11.516], [2.574, 5.227, 17.548], [9.36, 2.312, 9.98], [3.076, 2.492, 6.352], [6.566, 2.308, 12.651], [10.334, 5.488, 10.55], [6.43, 4.784, 8.997], [8.142, 6.919, 10.135], [9.149, 4.119, 8.01], [3.24, 5.709, 16.15], [2.651, 0.53, 7.888], [2.042, 5.887, 15.079], [9.586, 7.378, 6.996], [9.504, 0.503, 5.571], [8.792, 3.213, 5.571], [6.974, 1.133, 5.381], [3.443, 2.056, 11.35], [6.045, 9.573, 6.726], [4.24, 0.718, 11.784], [5.433, 1.809, 7.268], [8.686, 4.574, 6.516], [10.049, 0.692, 11.942], [8.604, 0.232, 12.444], [0.933, 4.62, 11.345], [1.196, 0.878, 8.522], [7.911, 1.542, 13.128], [10.424, 8.464, 6.099], [8.064, 2.773, 23.161], [2.662, 0.304, 21.196], [1.151, 5.137, 22.92], [1.069, 6.625, 21.472], [9.758, 1.338, 24.983], [2.891, 4.18, 22.625], [2.574, 8.021, 21.28], [2.78, 5.56, 21.076], [4.308, 1.533, 21.269], [9.818, 4.015, 22.706], [9.768, 9.361, 22.704], [6.257, 9.241, 22.452], [6.258, 5.117, 26.372], [5.175, 3.758, 17.597], [4.509, 9.069, 26.736], [6.692, 6.073, 17.795], [4.509, 7.701, 25.266], [1.693, 9.864, 14.817], [2.754, 3.866, 24.786], [6.258, 6.585, 24.977], [9.761, 3.866, 24.789], [9.757, 5.115, 26.375], [2.756, 1.337, 24.981], [8.087, 1.366, 21.494], [4.505, 3.82, 26.736], [1.01, 9.066, 26.738], [2.69, 2.798, 21.166], [9.757, 6.585, 24.982], [4.526, 7.98, 23.062], [1.01, 3.819, 26.748], [1.007, 1.008, 26.798], [8.008, 1.012, 26.797], [1.855, 7.933, 16.934], [8.004, 6.264, 26.795], [6.265, 3.864, 24.789], [4.509, 1.01, 26.79], [6.274, 2.446, 21.298], [4.508, 2.451, 25.265], [6.265, 9.114, 24.783], [5.604, 9.87, 19.131], [1.007, 7.7, 25.263], [1.007, 6.262, 26.796], [8.008, 7.702, 25.264], [0.981, 1.405, 21.572], [3.731, 7.194, 19.102], [0.898, 7.957, 23.111], [4.797, 1.082, 19.406], [1.019, 10.493, 23.025], [9.758, 10.362, 26.369], [2.84, 9.418, 22.674], [0.943, 2.674, 23.147], [4.447, 2.742, 23.125], [2.76, 6.586, 24.981], [6.26, 10.366, 26.368], [9.76, 9.115, 24.782], [7.01, 10.311, 20.596], [6.196, 3.888, 22.712], [8.048, 7.982, 23.064], [1.007, 2.453, 25.272], [8.01, 2.455, 25.27], [2.757, 10.362, 26.368], [8.013, 3.82, 26.747], [7.606, 3.752, 19.014], [8.416, 6.243, 19.736], [2.757, 5.115, 26.373], [6.262, 1.337, 24.978], [1.595, 9.505, 19.174], [4.51, 6.262, 26.798], [8.011, 9.069, 26.739], [4.358, 6.865, 21.168], [2.757, 9.114, 24.781], [4.707, 5.263, 22.612], [4.155, 4.464, 15.44], [4.945, 8.862, 20.677], [1.353, 3.042, 18.483], [9.603, 8.063, 21.055], [7.942, 10.523, 22.954], [3.804, 9.361, 17.83], [5.397, 5.143, 20.084], [0.392, 0.562, 17.091], [2.78, 7.686, 13.332], [0.058, 1.724, 14.651], [7.182, 3.996, 16.065], [8.267, 6.773, 21.313], [4.339, 6.89, 16.238], [6.54, 7.301, 21.268], [0.387, 4.789, 20.19], [2.257, 8.092, 18.568], [4.776, 8.588, 16.578], [6.271, 9.016, 17.346], [9.705, 6.0, 22.202], [4.714, 10.567, 22.692], [10.256, 4.944, 17.522], [1.026, 4.686, 18.566], [9.832, 0.227, 21.16], [3.123, 9.263, 13.973], [5.687, 3.471, 15.532], [2.485, 1.922, 15.905], [9.729, 2.695, 21.198], [1.113, 6.835, 19.255], [4.533, 9.332, 14.976], [6.253, 4.691, 18.634], [1.154, 0.923, 15.643], [7.638, 5.149, 22.12], [5.512, 1.847, 15.827]]}, "run_times": ["melt and quench of 2 cells with the learned potential PET-MAD, 64 runs (177 atoms): 2,318 to 9,558 s each on 4 vCPUs (AMD EPYC, Intel Xeon).", "r²SCAN relaxation, 124 runs (177 atoms): 171 to 2,116 s each on 16 vCPUs (AMD EPYC, Intel Xeon).", "HSE06 single point, 3 runs (177 atoms): 938 to 993 s each on 16 vCPUs (AMD EPYC)."]}